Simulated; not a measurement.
{"formula": "Cs2Ag2BaCl6", "space_group": "C2/m", "property": "orbital make-up of the electronic states", "method": {"name": "r²SCAN+rVV10, with Löwdin's projections of the states", "program": "our DFT code", "known_error": "In our tests on 61 crystals, our DFT code and VASP agreed within 0.05 eV on a centre and 1 point on a share nine times in ten, but another choice of orbitals often changes a share by 10 to 60% of itself, and typically moves a centre by 0.1 eV, or by 0.3 for an early metal's d and 0.7 for a metal's p."}, "notes": ["Our DFT code projects the states on free atoms' orbitals, made orthogonal by Löwdin's method, and our own script averages over energy, so counts and shares are approximate.", "A shell's centre is the mean energy of the middle 80% of its filled states, over all its element's atoms, and its marks are the means around their 10% and 90% points. Its count includes its share of the bonds, so a formally empty shell has one too.", "Energies are from the valence-band top, and states are counted down to −12 eV, or −17 for Cs 5p, Ba 5p and Cl 3p. A shell may have gaps between its marks, so its centre is a mean and needn't be a level. Weight in a distant band can pull a mark far out, and the centre too.", "The shares of the highest filled and the lowest empty state are means over any states that are degenerate with them. Those within 0.3 eV can differ, since a flatter band nearby can outweigh that state.", "The empty d shell of Ba is projected on for the shares, and not for the counts.", "The empty d shell of Cs isn't projected on, so the other atoms' shares take in part of that weight.", "The d shell of Ba is wide enough to take in part of the neighbours' states, so its weight in the filled states can be too high.", "These states are calculated without spin–orbit coupling, which would split Ba 5p and Cs 5p.", "The remaining notes are on the crystal's structure and ground state.", "r²SCAN+rVV10 puts Cu's and Ag's filled d levels too high, so such a compound's gap is typically 1 to 2 eV too narrow, and can close."], "caution": "Some of these results are doubtful; see the notes after them.", "values": {"filled_shells": {"Cs 5p": {"electrons_per_atom": 6.0, "centre_eV": -6.97, "lower_mark_eV": -7.0, "upper_mark_eV": -6.9}, "Ag 4d": {"electrons_per_atom": 9.9, "centre_eV": -1.92, "lower_mark_eV": -3.4, "upper_mark_eV": -0.5}, "Ba 5p": {"electrons_per_atom": 6.0, "centre_eV": -11.29, "lower_mark_eV": -12.0, "upper_mark_eV": -11.0}, "Cl 3p": {"electrons_per_atom": 5.7, "centre_eV": -1.98, "lower_mark_eV": -3.4, "upper_mark_eV": -0.7}}, "shares_within_0.3_eV_of_the_valence_band_top_percent": {"Cl 3p": 53, "Ag 4d": 44, "Ba 5d": 1, "the rest": 2}, "shares_within_0.3_eV_of_the_conduction_band_bottom_percent": {"Cl 3p": 9, "Ag 4d": 2, "Ba 5d": 1, "the rest": 88}, "shares_of_the_highest_filled_state_percent": {"Cl 3p": 57, "Ag 4d": 41, "the rest": 2}, "shares_of_the_lowest_empty_state_percent": {"Cl 3p": 7, "Ag 4d": 2, "Ba 5d": 1, "the rest": 90}}, "structure": {"cell": {"a": 14.325, "b": 7.583, "c": 7.668, "beta": 116.9}, "sites": [["Cs", "4i", 0.2375, 0, 0.6929], ["Ag", "4i", 0.4263, 0, 0.3025], ["Ba", "2a", 0, 0, 0], ["Cl", "4i", 0.2351, 0, 0.1458], ["Cl", "8j", 0.0578, 0.2614, 0.3281]], "relaxed_in": "r²SCAN+rVV10", "starting_structure": "a calculated one from the Alexandria database"}, "ground_state": {"method": "r²SCAN+rVV10", "program": "our DFT code", "energy_above_hull_meV_per_atom": 87, "magnetic_order": "none"}, "notes_on_the_results": {"notes": ["The highest energy at which Cs 5p holds most of the states is −6.89 eV, and the next band begins 2.90 eV above that. The highest energy at which Ba 5p holds most of the states is −11.19 eV, and the next band begins 4.10 eV above that.", "The rest of the states lies in shells that aren't named, such as most elements' outer s, or in no orbital, as between the atoms. At the conduction-band bottom it is so large that the named shells are a poor description. Most metals' empty p shells aren't projected on, so their neighbours' counts and shares take in part of that weight."]}, "run_times": {"this_property": ["Our DFT code, r²SCAN+rVV10 single point with density of states, 2 runs (11 atoms, 4×4×4 k-mesh, 648-point k-mesh for the density of states): 46 to 69 s each on 16 vCPUs (Intel Xeon).", "Of these, the runs added for the analysis of the shells (methods run: r²SCAN+rVV10) used 18 vCPU-minutes.", "Of these, the runs added for the analysis of the band edges (methods run: r²SCAN+rVV10) used 12 vCPU-minutes.", "A calculation may also rest on runs that weren't added for it."]}}